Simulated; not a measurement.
{"formula": "GdFeO3", "space_group": "Pnma", "property": "a first look at the phonon spectrum and its stability", "method": {"name": "harmonic phonons in a learned potential, starting from the crystal as relaxed in r²SCAN+U (U = 2.5 eV on Fe)", "program": "the learned potential PET-OMat", "settings": {"potential": "PET-OMat"}, "run_in": "PET-OMat", "by_quantity": ["standard entropy: PET-OMat, harmonic, on a structure that the potential relaxed and DFT didn't, at 298 K", "heat capacity: PET-OMat, harmonic, at constant volume, on a structure that the potential relaxed and DFT didn't, at 298 K", "highest phonon at Γ without LO–TO splitting: PET-OMat, harmonic, on a structure that the potential relaxed and DFT didn't"], "in_general": "The potential, and not DFT, relaxes the crystal. Force constants come from moving each atom in a supercell. A potential has no electric fields or spins, so the LO–TO splitting is missing. In PET-MAD, 14 of 217 non-magnetic crystals known at room temperature have imaginary modes, and nine in ten of the stable ones' entropies lie within 8% of measured ones (CRC Handbook; Robie and Hemingway, 1995). The potential gives the forces, and no DFT is run. Our own scripts relax the crystal, and find the force constants and frequencies at the calculated wavevectors. phonopy interpolates, and the scripts sum over its modes."}, "notes": ["Dispersion: every mode's frequency in cm⁻¹ along three lines from Γ, in the reciprocal axes of the conventional cell, up to the wave that doubles the primitive cell. A point with * is interpolated."], "values": {"has_no_imaginary_phonon_by_a_learned_potential": true, "lowest_optical_phonon_at_Γ_(negative_if_imaginary)_by_a_learned_potential_in_cm⁻¹": 76, "highest_phonon_at_Γ_without_the_LO_shift_by_a_learned_potential_in_cm⁻¹": 628, "lowest_phonon_among_the_waves_that_double_the_cell_(negative_if_imaginary)_by_a_learned_potential_in_cm⁻¹": 64, "most_imaginary_phonon_(negative_or_0_if_there_is_none)_by_a_learned_potential_in_cm⁻¹": 0, "top_of_the_phonon_spectrum_by_a_learned_potential_in_cm⁻¹": 628, "mean_phonon_frequency_by_a_learned_potential_in_cm⁻¹": 302, "ratio_of_the_lowest_phonon_gap's_upper_edge_to_its_lower_(1_if_there_is_no_gap)_by_a_learned_potential": 1, "zero-point_energy_by_a_learned_potential_in_meV_per_atom": 56.1, "vibrational_entropy_at_298_K_by_a_learned_potential_in_J/(K·mol_of_atoms)": 22.1, "harmonic_heat_capacity_at_298_K_by_a_learned_potential_in_J/(K·mol_of_atoms)": 20.5}, "structure": {"cell": {"a": 5.619, "b": 7.684, "c": 5.348}, "sites": [["Gd", "4c", 0.0638, 0.25, 0.4832], ["Fe", "4a", 0, 0, 0], ["O", "4c", 0.4653, 0.25, 0.604], ["O", "8d", 0.1988, 0.554, 0.6968]], "relaxed_in": "r²SCAN+U (U = 2.5 eV on Fe)", "starting_structure": "a measured one from the Crystallography Open Database"}, "notes_on_the_results": {"notes": ["Harmonic phonons in the learned potential PET-OMat, which learned PBE, from moving each atom in a supercell at least 10 Å across. The potential itself relaxed the crystal, to 11.91 Å³ per atom, and every value here is for that structure, which DFT didn't relax. The potential has no electric fields, so a polar insulator's LO–TO splitting is missing, and the top of its spectrum may be too low. PET-OMat learned the oxides and fluorides of Fe with a Hubbard U. PET-OMat takes no spins as input, and learned mostly from parallel ones.", "Stability: no mode is imaginary at the wavevectors that were calculated, and the interpolation finds none between them, though it can miss a weak instability to a uniform strain.", "At Γ the optical modes are at 76, 96, 102, 104, 107, 114, 125, 134, 142, 149, 154, 154, 159, 177, 191, 222, 225, 226, 234, 235, 251, 268, 275, 277, 290, 291, 292, 294, 308, 312, 320, 322, 324, 324, 334, 334, 369, 374, 378, 384, 386, 400, 423, 439, 447, 451, 458, 466, 483, 487, 491, 498, 499, 516, 577, 593 and 628 cm⁻¹. No mode elsewhere is higher.", "On the zone's boundary, where a wave doubles the cell, the lowest mode at each point is 64 cm⁻¹ at q = (0, 1/2, 0), 66 cm⁻¹ at q = (1/2, 0, 1/2), 70 cm⁻¹ at q = (1/2, 1/2, 0), 73 cm⁻¹ at q = (1/2, 0, 0), 74 cm⁻¹ at q = (0, 1/2, 1/2), 75 cm⁻¹ at q = (1/2, 1/2, 1/2) and 76 cm⁻¹ at q = (0, 0, 1/2). The softest has 71% of its kinetic energy on Gd, 16% on Fe and 13% on O, and moves the atoms mostly along c. Gd moves furthest. Here q is in the reciprocal axes of the conventional cell.", "The spectrum has no gap wider than 6 cm⁻¹.", "The mean frequency is 302 cm⁻¹. By element it is 121 for Gd, 244 for Fe and 381 for O. At 298 K the root-mean-square displacement along one axis, averaged over all directions, is 0.075 Å for Gd, 0.067 Å for Fe and 0.082 Å for O.", "The zero-point energy is 56.1 meV per atom, and the vibrational free energy, with it, is 25 meV per atom at 298 K, −71 at 600 K and −255 at 1000 K. At 298 K the entropy is 22.1 and the heat capacity at constant volume 20.5 J/(K·mol of atoms), which is 82% of 3R. These leave out anharmonicity, thermal expansion and any part of the electrons or spins.", "Along (ζ, 0, 0), ζ = 0: 0 (×3), 76, 96, 102, 104, 107, 114, 125, 134, 142, 149, 154, 154, 159, 177, 191, 222, 225, 226, 234, 235, 251, 268, 275, 277, 290, 291, 292, 294, 308, 312, 320, 322, 324, 324, 334, 334, 369, 374, 378, 384, 386, 400, 423, 439, 447, 451, 458, 466, 483, 487, 491, 498, 499, 516, 577, 593, 628; ζ = 1/4*: 41, 49, 63, 78, 90, 103, 105, 110, 110, 112, 126, 131, 147, 157, 175, 182, 182, 197, 224, 225, 229, 230, 247, 255, 260, 261, 268, 273, 290, 303, 304, 305, 315, 319, 327, 332, 333, 339, 351, 375, 382, 387, 394, 399, 415, 420, 428, 448, 448, 452, 476, 482, 490, 496, 498, 511, 516, 586, 618, 626; ζ = 1/2: 73 (×2), 80 (×2), 93 (×2), 99 (×2), 114 (×2), 121 (×2), 152 (×2), 207 (×2), 210 (×2), 210 (×2), 229 (×2), 242 (×2), 252 (×2), 270 (×2), 296 (×2), 298 (×2), 316 (×2), 330 (×2), 341 (×2), 373 (×2), 392 (×2), 402 (×2), 423 (×2), 431 (×2), 469 (×2), 484 (×2), 487 (×2), 505 (×2), 594 (×2), 609 (×2).", "Along (0, ζ, 0), ζ = 0: as above; ζ = 1/4*: 34, 39, 60, 78, 93, 95, 98, 106, 115, 117, 131, 141, 157, 157, 158, 175, 176, 201, 220, 223, 230, 230, 231, 257, 272 (×2), 277, 289, 293, 294, 302, 304, 308, 312, 318, 327, 336, 341, 365, 366, 378, 382, 385, 396, 406, 426, 437, 437, 444, 466, 471, 480, 484, 490, 497, 510, 512, 585, 601, 625; ζ = 1/2: 64 (×2), 72 (×2), 88 (×2), 102 (×2), 120 (×2), 127 (×2), 157 (×2), 167 (×2), 203 (×2), 219 (×2), 227 (×2), 242 (×2), 277 (×2), 282 (×2), 290 (×2), 305 (×2), 307 (×2), 317 (×2), 353 (×2), 356 (×2), 379 (×2), 417 (×2), 419 (×2), 431 (×2), 468 (×2), 478 (×2), 481 (×2), 501 (×2), 555 (×2), 616 (×2).", "Along (0, 0, ζ), ζ = 0: as above; ζ = 1/4*: 44, 44, 81, 82, 96, 97, 98, 102, 104, 110, 111, 144, 144, 168, 170, 171, 191, 201, 211, 212, 226, 249, 251, 256, 263, 271, 272, 277, 283, 297, 300, 305, 306, 328, 329, 330, 330, 343, 346, 363, 383, 383, 388, 394, 410, 417, 419, 437, 441, 449, 472, 481, 489, 497, 503, 522, 538, 592, 614, 628; ζ = 1/2: 76 (×2), 79 (×2), 81 (×2), 91 (×2), 105 (×2), 133 (×2), 156 (×2), 196 (×2), 199 (×2), 217 (×2), 229 (×2), 239 (×2), 265 (×2), 270 (×2), 282 (×2), 308 (×2), 319 (×2), 337 (×2), 340 (×2), 370 (×2), 373 (×2), 393 (×2), 410 (×2), 424 (×2), 447 (×2), 484 (×2), 502 (×2), 519 (×2), 598 (×2), 616 (×2)."]}, "run_times": {"this_calculation": ["The learned potential PET-OMat, relaxation, and finite-displacement phonons in a supercell (160 atoms, 120 displacements): 41 s on 4 vCPUs (Intel Xeon).", "phonopy, phonon spectrum and thermal properties from given force constants (20 atoms): 3 s on 4 vCPUs (AMD EPYC).", "phonopy, phonon dispersion from given force constants (20 atoms): 2 s on 4 vCPUs (AMD EPYC).", "Together these used 3.1 vCPU-minutes."]}}